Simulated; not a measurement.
{"property": "migration barrier of a dopant or an impurity", "host": "Ag", "host_structure": "fcc", "guest": "Ga", "defect": "Ga on a site of Ag, paired with a vacancy of Ag", "definition": "The highest point of the lowest path that was found on which the guest can travel without end in at least one direction, counted from the defect's lowest form (a form is a relaxed local minimum). As for diffusion in equilibrium, the path needn't pass through that form, though a guest that starts there has to get out of it first. Only paths on which the vacancy stays within 4.2 Å of the guest's site count, so the path has any way that the vacancy needs round the guest as well as their exchange. It leaves out the energy to form the vacancy.", "method": "Plane-wave PAW DFT in our DFT code, on the host's r²SCAN lattice, with the supercell fixed and all atoms free. Forms were relaxed from many starts and joined by climbing-image elastic bands, in r²SCAN at 420 eV, in 108 sites with 2×2×2 k-points. In all it took 7 relaxations and 9 bands in r²SCAN. r²SCAN's barrier is from single points on the deciding structures, at 520 eV with 4×4×4 k-points. It has no spin polarisation. There is no zero-point, thermal, spin–orbit or added dispersion term.", "known_errors": "r²SCAN missed 10 measured activation energies of solutes in Cu and Al by 0.23 eV on average (at worst 0.56 too low). No other host was checked. The search can miss a lower form or path. A second one, with other random starts and twice the effort, moved 3 of 97 barriers by over 0.1 eV. VASP, on the same structures, came within 0.02 eV of 18 r²SCAN barriers of closed-shell defects in hosts with a gap, on average, and 0.11 at worst.", "migration_barrier_eV": {"r2SCAN": 0.5}, "r2SCAN_barrier_is_for_travel": "in all three dimensions", "highest_hop_in_which_the_guest_moves": {"top_over_the_lowest_form_eV": {"r2SCAN": 0.32}, "top_over_its_own_lower_end_in_r2SCAN_as_relaxed_eV": 0.31}, "diffusion_by_thermal_vacancies": {"about": "The activation energy is the formation energy, less the binding (positive if they attract), plus the migration barrier, all in r²SCAN.", "r2SCAN_vacancy_formation_eV": 0.86, "r2SCAN_binding_of_the_lowest_pair_eV": 0.1, "r2SCAN_activation_energy_eV": 1.26}, "directions": {"about": "These are r²SCAN's as relaxed, and those by extent count from form A. Directions and planes are in the conventional cell, and stand for their equivalents, which together may span more dimensions than one path does. All but the lowest had a lighter search, and so are upper bounds.", "r2SCAN_barriers_by_extent_of_travel_eV": {"in all three dimensions": 0.48}}, "path": {"about": "Structures and energies here are r²SCAN's as relaxed, before the final single points, and energies count from form A. A letter stands for all of a form's copies by symmetry, and a hop may be taken either way. Up to five of the lowest forms are listed, with those on the path. Other atoms than those named may lie well off their sites.", "forms": {"A": {"r2SCAN_energy_eV": 0.0, "is": "Ga on a site of Ag, with a site of Ag empty 2.9 Å from its own. Nearest to the guest are 11 Ag at 2.82 to 2.93 Å."}, "B": {"r2SCAN_energy_eV": 0.02, "is": "Ga on a site of Ag, with a site of Ag empty 4.1 Å from its own. Nearest to the guest are 12 Ag at 2.86 to 2.90 Å."}}, "hops": [{"hop": 1, "between": ["A", "A"], "largest_moves": "Ag by 2.8 Å", "r2SCAN_energies_along_it_eV": [0.0, 0.09, 0.3, 0.48, 0.46, 0.3, 0.09, 0.0], "is_the_highest": true}, {"hop": 2, "between": ["A", "A"], "largest_moves": "Ga by 2.8 Å", "r2SCAN_energies_along_it_eV": [0.0, 0.08, 0.21, 0.31, 0.3, 0.21, 0.08, 0.0]}], "a_sequence_of_hops_that_repeats": [1, 2], "at_the_highest_saddle": "Nearest to the guest are 11 Ag at 2.58 to 3.04 Å."}, "r2SCAN_as_relaxed_by_sites_in_the_supercell_eV": {"108": 0.48}, "structures": {"about": "The cells are the host's r²SCAN ones. The atoms are those within 4.5 Å of the guest, in Å from it, as r²SCAN relaxed them. The saddle needn't lie beside the lowest form.", "space_group": "Fm-3m (225)", "conventional_cell_ang": [[4.104, 0.0, 0.0], [0.0, 4.104, 0.0], [0.0, 0.0, 4.104]], "supercell_ang": [[0.0, -12.311, 0.0], [-12.311, 0.0, 0.0], [0.0, 0.0, -12.311]], "lowest_form": ["Ga 0.00 0.00 0.00", "Ag -2.00 0.00 -1.98", "Ag -2.00 0.00 1.98", "Ag 0.00 2.00 -1.98", "Ag 0.00 2.00 1.98", "Ag 2.07 2.00 0.00", "Ag -2.00 -2.07 0.00", "Ag 2.07 -0.03 -2.04", "Ag 2.07 -0.03 2.04", "Ag 0.03 -2.07 2.04", "Ag 0.03 -2.07 -2.04", "Ag 2.07 -2.07 0.00", "Ag 0.01 4.06 0.00", "Ag -4.06 -0.01 0.00", "Ag 0.03 -0.03 4.10", "Ag 0.03 -0.03 -4.10", "Ag 4.15 -0.03 0.00", "Ag 0.03 -4.15 0.00"], "highest_saddle": ["Ga 0.00 0.00 0.00", "Ag -1.00 2.16 1.00", "Ag -0.05 -1.86 -2.02", "Ag 2.02 -1.86 0.05", "Ag 1.99 0.21 -1.98", "Ag -2.10 -1.88 0.04", "Ag -0.04 -1.88 2.10", "Ag 1.93 0.22 2.08", "Ag -2.08 0.22 -1.93", "Ag -0.10 2.25 -1.90", "Ag 1.90 2.25 0.10", "Ag -2.15 0.04 2.15", "Ag -0.04 -3.92 0.04", "Ag -0.06 0.23 -4.04", "Ag 4.04 0.23 0.06", "Ag -4.13 0.21 0.06", "Ag -0.06 0.21 4.13", "Ag -0.02 4.48 0.02"]}, "warnings_in_any_run_including_those_set_aside": {"cutoff_below_recommended": "The cutoff of 420 eV is below the recommended 500 eV."}, "run_times": ["a stretch of the search, which is many r²SCAN relaxations and elastic bands, in our DFT code (107 atoms): 4,040 s on 32 vCPUs (Intel Xeon).", "r²SCAN single point, at the higher cutoff and on the finer mesh, in our DFT code, 5 runs (107 atoms): 364 to 476 s each on 16 vCPUs (AMD EPYC).", "r²SCAN relaxation and single point of a cell without the pair, in our DFT code, 3 runs (107 to 108 atoms): 441 to 624 s each on 16 vCPUs (AMD EPYC)."]}